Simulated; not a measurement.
{"formula": "SrMgCu2Zn", "space_group": "Imm2", "property": "relaxed structure and formation energy", "method": {"name": "r²SCAN", "program": "dft", "known_error": "On alloys and other crystals with few anions or none in our tests, it missed measured formation enthalpies by 0.05 eV per atom and volumes by 1.5% on average. Its competing phases and elements may have used any of our builds. Put on one zero, their energies agreed within 0.13 meV per atom in nine of ten, but about one magnetic run in fifty ended in another state."}, "notes": ["A learned potential took the relaxation's first steps, and DFT finished it. No distortion of lower symmetry was looked for, except any that an order of spins or orbitals brings, so the crystal may be unstable against one.", "The hull is built from a list of measured and predicted phases of these elements, in the same method. Most of those were relaxed by a learned potential and then loosely by DFT, which in a few left the potential's cell as it was.", "In our tests the cohesive energies of 22 transition metals missed by 0.4 eV per atom on average, and a compound carries its elements' errors in proportion.", "The states at the Fermi level are averaged over about 0.1 eV.", "A label such as Cu1 counts that element's sites, in the structure's order.", "The formation energy is relative to fcc Sr (ferromagnetic in r²SCAN, unlike the real metal; the moments lower that metal by about 8 meV per Sr atom), hcp Mg, fcc Cu and hcp Zn.", "Our list of phases has no other structure of this formula, so none was compared."], "values": {"formation_energy_eV_per_atom": -0.046, "energy_above_hull_meV_per_atom": 113, "cohesive_energy_eV_per_atom": 2.6, "band_gap_eV": 0.0, "states_at_fermi_level_per_eV_per_atom": 0.49, "unenhanced_sommerfeld_coefficient_mJ_per_K2_per_mol_of_atoms": 1.16, "density_g_per_cm3": 5.02, "volume_Å3_per_atom": 20.12, "magnetic_order": "none", "dimensions_of_bonding": 3, "is_polar": true, "nearest_neighbours_Å": {"Cu–Zn": 2.54, "Mg–Cu": 2.6, "Sr–Cu": 3.17}, "neighbours": {"Sr": "8 Cu (4 at 3.17, 2 at 3.44 and 2 at 3.70 Å), 4 Zn at 3.24 Å and 4 Mg (2 at 3.53 and 2 at 3.62 Å)", "Mg": "6 Cu (2 at 2.60 and 4 at 2.94 Å), 2 Zn at 2.69 Å and 4 Sr (2 at 3.53 and 2 at 3.62 Å)", "Cu1": "1 Zn at 2.54 Å, 2 Mg at 2.60 Å, 2 Cu at 2.67 Å and 4 Sr at 3.17 Å", "Cu2": "2 Zn at 2.62 Å, 2 Cu at 2.67 Å, 4 Mg at 2.94 Å and 4 Sr (2 at 3.44 and 2 at 3.70 Å)", "Zn": "3 Cu (1 at 2.54 and 2 at 2.62 Å), 2 Mg at 2.69 Å and 4 Sr at 3.24 Å"}, "lowest_mixture_of_other_formulas": [{"formula": "Mg2Cu3Zn", "space_group": "P6_3/mmc", "share_of_atoms": 0.6, "formation_energy_eV_per_atom": -0.173, "structure_is_from": "Alexandria"}, {"formula": "SrCu", "space_group": "P6_3/mmc", "share_of_atoms": 0.2, "formation_energy_eV_per_atom": -0.076, "structure_is_from": "the Materials Project"}, {"formula": "SrZn", "space_group": "Pnma", "share_of_atoms": 0.2, "formation_energy_eV_per_atom": -0.201, "structure_is_from": "the Materials Project"}], "energy_above_that_mixture_meV_per_atom": 113}, "structure": {"cell": {"a": 4.053, "b": 4.272, "c": 11.619}, "sites": [["Sr", "2a", 0, 0, 0], ["Mg", "2b", 0, 0.5, 0.2418], ["Cu", "2a", 0, 0, 0.6012], ["Cu", "2b", 0, 0.5, 0.7396], ["Zn", "2a", 0, 0, 0.3828]], "relaxed_in": "r²SCAN", "before_relaxation": {"source": "a calculated one from the Alexandria database", "space_group": "Imm2", "cell": {"a": 3.974, "b": 4.399, "c": 11.807}, "sites": [["Sr", "2a", 0, 0, 0], ["Mg", "2b", 0, 0.5, 0.2416], ["Cu", "2a", 0, 0, 0.5973], ["Cu", "2b", 0, 0.5, 0.7332], ["Zn", "2a", 0, 0, 0.3796]]}}, "notes_on_the_results": {"notes": ["No lower state came from starting with parallel spins."]}, "run_times": {"relaxation_and_ground_state": ["The learned potential PET-MAD, first guess at the structure, which DFT may not use (5 atoms): 16 s on 4 vCPUs (AMD EPYC).", "r²SCAN single point, 5 runs (5 atoms): from 8 s (320 k-points, light settings) to 49 s (864 k-points) on 4 vCPUs, summing to 1.9 min.", "r²SCAN relaxation (5 atoms, 392 k-points, 5 steps): 27 s on 4 vCPUs (Intel Xeon).", "r²SCAN single point with band energies (5 atoms, 480 k-points, bands at 331 k-points): 30 s on 4 vCPUs (AMD EPYC).", "Together these used 13 vCPU-minutes."]}}